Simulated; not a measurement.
{"formula": "NbCoNi4", "space_group": "F-43m", "property": "Bader charges", "method": {"name": "r²SCAN, with Bader's analysis of the density", "program": "our DFT code", "known_error": "In our tests on over 100 crystals, our DFT code's and VASP's mean charges of an element differed by 0.01 e in the median, and by about 0.3 e at most, in perchlorates, where our DFT code's match a calculation with all the electrons."}, "notes": ["A Bader charge is not an oxidation state: in a salt it's usually smaller, and in an alloy it also counts how the atoms share the space.", "Our own script averages the atoms' charges, and gives any maximum of the density on a bond between two like atoms of a non-metal or metalloid to those atoms.", "Electrons between the atoms, as in an electride, count as an atom's unless the density has a maximum there.", "The remaining notes are on the crystal's structure and ground state.", "r²SCAN puts the magnetic metals Cr, Fe and Co too low in energy beside many of their compounds, so one that has been made can seem unstable, most of all where that element is among its competing phases.", "r²SCAN can give a metal moments that are too large, or that the real one lacks, and can choose the wrong order."], "structure": {"cell": {"a": 6.559}, "sites": [["Nb", "4a", 0, 0, 0], ["Co", "4c", 0.25, 0.25, 0.25], ["Ni", "16e", 0.6242, 0.6242, 0.6242]], "relaxed_in": "r²SCAN", "starting_structure": "a calculated one from the Alexandria database"}, "values": {"mean_charges_e": {"Nb": 1.35, "Co": 0.08, "Ni": -0.36}, "mean_basin_volumes_Å3": {"Nb": 13.0, "Co": 12.2, "Ni": 11.3}}, "ground_state": {"method": "r²SCAN", "program": "our DFT code", "energy_above_hull_meV_per_atom": 46, "magnetic_order": "ferromagnetic"}, "run_times": {"this_property": ["Our DFT code, r²SCAN single point with Bader charges (6 atoms, 11×11×11 k-mesh, spin-polarised): 2.2 min on 4 vCPUs (Intel Xeon)."]}}